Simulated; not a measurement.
{"formula": "LuPd2Sn", "space_group": "Fm-3m", "property": "orbital make-up of the electronic states", "method": {"name": "r²SCAN, with Löwdin's projections of the states", "program": "our DFT code", "known_error": "In our tests on 61 crystals, our DFT code and VASP agreed within 0.05 eV on a centre and 1 point on a share nine times in ten, but another choice of orbitals often changes a share by 10 to 60% of itself, and typically moves a centre by 0.1 eV, or by 0.3 for an early metal's d and 0.7 for a metal's p."}, "notes": ["Our DFT code projects the states on free atoms' orbitals, made orthogonal by Löwdin's method, and our own script averages over energy, so counts and shares are approximate.", "A shell's centre is the mean energy of the middle 80% of its filled states, over all its element's atoms, and its marks are the means around their 10% and 90% points. Its count includes its share of the bonds, so a formally empty shell has one too.", "Energies are from the Fermi level, and states are counted down to −12 eV, or −17 for Lu 5d, Sn 5s and Sn 5p. A shell may have gaps between its marks, so its centre is a mean and needn't be a level. Weight in a distant band can pull a mark far out, and the centre too.", "Densities of states are of both spins, and are converged to about 5%, except beside narrow peaks and in dips. Those at the Fermi level are averaged over about 0.1 eV, so beside a steep edge they take in its tail.", "The rest of the states lies in shells that aren't named, such as most elements' outer s, or in no orbital, as between the atoms. Most metals' empty p shells aren't projected on, so their neighbours' counts and shares take in part of that weight.", "The d shell of Lu is wide enough to take in part of the neighbours' states, so its weight in the filled states and at the Fermi level can be too high.", "r²SCAN puts Lu's filled 4f levels too high, so their centre is too shallow.", "These states are calculated without spin–orbit coupling, which would split Lu 4f and Sn 5p."], "values": {"filled_shells": {"Lu 5d": {"electrons_per_atom": 2.1, "centre_eV": -3.16, "lower_mark_eV": -7.1, "upper_mark_eV": -0.5}, "Lu 4f": {"electrons_per_atom": 14.0, "centre_eV": -5.02, "lower_mark_eV": -5.1, "upper_mark_eV": -4.9}, "Pd 4d": {"electrons_per_atom": 9.3, "centre_eV": -3.4, "lower_mark_eV": -4.7, "upper_mark_eV": -2.0}, "Sn 5s": {"electrons_per_atom": 1.3, "centre_eV": -8.09, "lower_mark_eV": -9.3, "upper_mark_eV": -2.5}, "Sn 5p": {"electrons_per_atom": 2.9, "centre_eV": -3.3, "lower_mark_eV": -5.6, "upper_mark_eV": -0.5}}, "states_at_the_fermi_level_per_eV_per_atom": 0.4, "mean_states_per_eV_per_atom_in_ranges_from_the_fermi_level": {"−1.5 to 0 eV": 0.54, "−0.3 to 0 eV": 0.42, "0 to 0.3 eV": 0.4, "0 to 1.5 eV": 0.29}, "shares_at_the_fermi_level_percent": {"Pd 4d": 30, "Sn 5p": 30, "Lu 5d": 29, "Sn 5s": 2, "the rest": 8}, "states_at_the_fermi_level_per_eV_per_atom_of_its_element": {"Lu 5d": 0.46, "Lu 4f": 0.001, "Pd 4d": 0.24, "Sn 5s": 0.032, "Sn 5p": 0.49}}, "structure": {"cell": {"a": 6.666}, "sites": [["Lu", "4a", 0, 0, 0], ["Pd", "8c", 0.25, 0.25, 0.25], ["Sn", "4b", 0.5, 0.5, 0.5]], "relaxed_in": "r²SCAN", "starting_structure": "a measured one from the Crystallography Open Database"}, "ground_state": {"method": "r²SCAN", "program": "our DFT code", "energy_above_hull_meV_per_atom": 0, "magnetic_order": "none"}, "notes_on_the_results": {"notes": ["Within 1.5 eV of the Fermi level the density of states, per eV and atom and averaged over about 0.1 eV, is highest (0.98) at −1.20 eV. It stays above half of that from −1.33 to −0.58 eV. Within 1.5 eV of the Fermi level it is lowest (0.14) at the lower end of that range."]}, "run_times": {"this_property": ["Our DFT code, r²SCAN single point with density of states (4 atoms, 9×9×9 k-mesh, 17×17×17 k-mesh for the density of states): 15 s on 4 vCPUs (AMD EPYC)."]}}